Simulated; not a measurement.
{"subject": "A step of wet etching: the Si–C bond of SiH–CH₂ at a corner of the cage Si₄(CH₂)₆, whose other corners bear H, attacked in water by HF, with 3 further water molecules", "context": "The cluster is a free molecule that stands for one site of SiC, with no lattice to hold it. The etchant is met in dilute HF. Clusters and etchants are crossed systematically, so this needn't be a workable etch, and one step's rate isn't a film's etch rate.", "cluster_smiles": "C1[SiH]2C[SiH]3C[SiH]1C[SiH:1](C2)[CH2:2]3", "etchant_smiles": "[FH:3]", "numbered_atoms": "1 is the centre, 2 leaves it, and 3 or an atom like it attacks. Protons on N, O, S and halogens are free to move, so the names are of the starting forms.", "total_charge": 0, "method": {"search": "A learned potential (OrbMol-v2), with a correction for the solvent that we fitted to DFT, searched at random for the complexes, intermediates and saddles, with protons passing directly or by way of the other molecules. It kept only paths on which the named etchant breaks the named bond, though a water may bind the centre too, and which leave the cluster's other bonds whole. So an attack by another of the molecules, on another bond or on a capping group may be faster. Most of that search ran on a quicker network that we taught to copy the potential, which then refined the lowest. All structures are closed shells, so no path by way of radicals, or of the solid's own electrons and holes, was searched.", "structures_and_vibrations": "B3LYP-D4 in PySCF, in a C-PCM continuum of water with SMD's radii (but at least 2 Å for metals), then converged the lowest candidates, followed each saddle downhill to both its ends by relaxations in short steps, and gave the vibrations, by differences of its forces. Its basis is def2-SVP on H to F, and def2-TZVP on heavier atoms without the main groups' f functions, with diffuse functions on N, chalcogens and halogens. Every structure, vibration and energy here is from DFT or beyond. ", "energies": "Final energies are single points by PySCF, in the def2-TZVPD basis with density fitting, in SMD's continuum of water at 25 °C, with SMD18's radii for Br and I and at least 2 Å for each metal. Elements past Kr have def2's scalar-relativistic core potentials, and there is no other relativity, no spin–orbit coupling and no counterpoise correction. The second continuum is C-PCM, with 1.2 times the van der Waals radii (1.32 Å for H, and at least 2.4 Å for metals) and no surface tensions. The values in a vacuum are on the same structures. There most ions with two or more negative charges don't bind their last electrons, which only the basis holds in. CCSD(T) is a composite estimate of its basis limit in a vacuum, with ωB97M-V's solvation energy added: Hartree–Fock in quadruple zeta, MP2's correlation extrapolated from triple and quadruple zeta (both by PySCF), and Psi4's DLPNO-CCSD(T) less its local MP2 in triple zeta, with its normal cut-offs, but for a tight one on pairs and looser ones on triples. The bases are jun-cc-pV(n+d)Z for H, B to F and Al to Cl, cc-pwCVnZ for the d block, and aug-cc-pwCVnZ less its highest diffuse shell for the heavier p block, with core potentials from Cu on. The d block's outer cores and the heavier p block's d shells are correlated, and other cores are frozen. On 14 small reactions of ours, the local approximation was 0.014 eV (0.6% of their mean size) from canonical CCSD(T) on average, and at most 0.04 eV (3%), and bound every complex a little too weakly.", "charges_and_bond_orders": "Charges, Wiberg's bond orders (both in intrinsic atomic orbitals) and frontier levels are ωB97M-V's in SMD. Atoms are numbered by their lines in that point's own structure, and angles are in degrees.", "free_energies": "A free energy adds to each method's energy the zero-point and thermal terms of a rigid rotor and harmonic oscillator, with Grimme's free-rotor entropy for soft modes, at 1 mol/L. Each state is the lowest arrangement that was found for it, with no symmetry number or entropy of conformers, so values are for one bond. Changes of conformer and of hydrogen bonds, the moves of protons away from an intermediate's centre or within the reactants' and products' complexes, and a metal's uptake of water are all taken to be fast.", "barriers_and_rates": "The barrier is the largest rise in free energy along the path, from the separate reactants, their complex, or any intermediate that is reached before that rise's top. B3LYP-D4, with estimated thermal terms, judges which minima off the path are so reached. But where such a minimum seemed deep enough to raise the barrier, and its way in lay within about 30 kJ/mol of that top, ωB97M-V at 25 °C settles it for all methods. Every method's barrier is along the path that is lowest by ωB97M-V, which needn't be its own lowest. Rates are Eyring's, with no tunnelling or recrossing. The continuum is that of pure water at 25 °C at every temperature, which is a rough stand-in for a hot or concentrated bath, and its own entropy is counted in the energy. Bringing molecules together costs a gas's entropy here, so a barrier from the separate reactants probably grows too fast with temperature, by roughly 15 kJ/mol in 100 K, and these rates give no reliable activation energy."}, "known_errors": "These calculations missed their check against measurements, in every method. On 31 measured rates of molecules in water, ωB97M-V's barriers are 13 kJ/mol (17%) off on average, which is over a hundredfold in rate. It orders 49 of 53 clearly different pairs of molecules' rates rightly, but its differences are about as far off as the measured ones are large. Against 19 etch rates of Si, Ge and their compounds, each taken as one site's barrier, it's 27 kJ/mol (30%) off, and orders only 16 of 21 clear pairs rightly, so it doesn't predict selectivities. Its 22 activation energies are 30 kJ/mol (51%) too low on average. No molecule tested an oxidation, fluoride's attack on Si, or any bond of Si or Ge but Si–O, and nothing tested HfO₂, ZrO₂, a low-k film or any III–V compound but AlN. In our own tests, three new searches in place of the one, with an earlier and less thorough way of following them up, moved 102 barriers by 4 kJ/mol (6%) on average, 13 of them by over 10, and by at most 26. Converging and vibrating the structures again in a triple-zeta basis on every atom moved 21 smaller cases' barriers by 1.2 kJ/mol (1.4%) on average, and by at most 4. The forces leave out the grid's response. Adding it, on a finer grid, moved 34 structures' free energies by 0.3 kJ/mol on average (0.4% of a typical barrier), and by at most 3.", "separate_reactants": {"about": "The zero of every level is the cluster alone at 1 mol/L, and the etchant together with its waters at 1 mol/L, each in the continuum.", "cluster": {"centre": "Si8", "centre's_charge": 1.21, "centre's_neighbours": [{"atoms": "Si8–C10", "group": "CH₂(Si), which leaves", "length_ang": 1.879, "bond_order": 0.84, "charge": -1.08}, {"atoms": "Si8–C7", "group": "CH₂(Si)", "length_ang": 1.879, "bond_order": 0.84, "charge": -1.08, "angle_from_the_leaving_atom": 109}, {"atoms": "Si8–C9", "group": "CH₂(Si)", "length_ang": 1.879, "bond_order": 0.84, "charge": -1.08, "angle_from_the_leaving_atom": 109}, {"atoms": "Si8–H22", "group": "H", "length_ang": 1.494, "bond_order": 0.91, "charge": -0.17, "angle_from_the_leaving_atom": 110}], "highest_filled_eV": -9.681, "lowest_empty_eV": 0.779}, "etchant_with_its_waters": {"molecules": "HF + 3 H₂O", "highest_filled_eV": -11.694}}, "mechanism": "direct: no adduct of the new group was found to lie on the path", "lowest_path_found": [{"point": "the reactants' complex", "molecules": "Si₄C₆H₁₆ + HF + 3 H₂O", "free_energy_at_25_C_kJ_per_mol": {"ωB97M-V": 26.9, "PBE0-D3(BJ)": 25.2, "r²SCAN-D4": 26.7, "LC-ωPBE-D3(BJ)": 25.6, "ωB97M-V in C-PCM": 35.3}, "energy_without_thermal_terms_by_ωB97M-V_kJ_per_mol": -21.3, "centre": "Si8", "centre's_charge": 1.2, "centre's_neighbours": [{"atoms": "Si8–C10", "group": "CH₂(Si), which leaves", "length_ang": 1.88, "bond_order": 0.84, "charge": -1.08}, {"atoms": "Si8–C7", "group": "CH₂(Si)", "length_ang": 1.877, "bond_order": 0.84, "charge": -1.08, "angle_from_the_leaving_atom": 109}, {"atoms": "Si8–C9", "group": "CH₂(Si)", "length_ang": 1.879, "bond_order": 0.84, "charge": -1.08, "angle_from_the_leaving_atom": 109}, {"atoms": "Si8–H26", "group": "H", "length_ang": 1.494, "bond_order": 0.91, "charge": -0.17, "angle_from_the_leaving_atom": 110}], "imaginary_modes_counted_as_real_per_cm": ["22i"]}, {"point": "saddle 1", "what": "Between the two ends of its descents, H34 moves from O13 to C10 and H35 moves from F11 to O13.", "unstable_mode_per_cm": "249i", "that_mode_mostly_changes": ["O13–H34", "C10–H34"], "free_energy_at_25_C_kJ_per_mol": {"ωB97M-V": 183.1, "PBE0-D3(BJ)": 176.9, "r²SCAN-D4": 170.1, "LC-ωPBE-D3(BJ)": 178.4, "ωB97M-V in C-PCM": 193.5}, "energy_without_thermal_terms_by_ωB97M-V_kJ_per_mol": 141.8, "centre": "Si8", "centre's_charge": 1.24, "centre's_neighbours": [{"atoms": "Si8–C10", "group": "CH₃(Si), which leaves", "length_ang": 1.959, "bond_order": 0.64, "charge": -1.07}, {"atoms": "Si8–C7", "group": "CH₂(Si)", "length_ang": 1.86, "bond_order": 0.87, "charge": -1.09, "angle_from_the_leaving_atom": 108}, {"atoms": "Si8–C9", "group": "CH₂(Si)", "length_ang": 1.861, "bond_order": 0.87, "charge": -1.08, "angle_from_the_leaving_atom": 110}, {"atoms": "Si8–H26", "group": "H", "length_ang": 1.481, "bond_order": 0.92, "charge": -0.14, "angle_from_the_leaving_atom": 104}], "other_changing_bonds": [{"atoms": "C10–H34", "length_ang": 1.229, "bond_order": 0.55}, {"atoms": "O13–H34", "length_ang": 1.542, "bond_order": 0.19}]}, {"point": "intermediate 1", "what": "an intermediate with the bond whole", "molecules": "Si₄C₆H₁₇⁺ + F⁻ + 3 H₂O", "free_energy_at_25_C_kJ_per_mol": {"ωB97M-V": 180.1, "PBE0-D3(BJ)": 176.6, "r²SCAN-D4": 170.4, "LC-ωPBE-D3(BJ)": 176.7, "ωB97M-V in C-PCM": 191.2}, "energy_without_thermal_terms_by_ωB97M-V_kJ_per_mol": 138.1, "centre": "Si8", "centre's_charge": 1.25, "centre's_neighbours": [{"atoms": "Si8–C10", "group": "CH₃(Si), which leaves", "length_ang": 1.975, "bond_order": 0.61, "charge": -1.05}, {"atoms": "Si8–C7", "group": "CH₂(Si)", "length_ang": 1.856, "bond_order": 0.88, "charge": -1.09, "angle_from_the_leaving_atom": 108}, {"atoms": "Si8–C9", "group": "CH₂(Si)", "length_ang": 1.859, "bond_order": 0.88, "charge": -1.08, "angle_from_the_leaving_atom": 109}, {"atoms": "Si8–H26", "group": "H", "length_ang": 1.48, "bond_order": 0.92, "charge": -0.14, "angle_from_the_leaving_atom": 104}]}, {"point": "saddle 2", "what": "Between the two ends of its descents, Si8–F11 forms and Si8–C10 breaks.", "unstable_mode_per_cm": "113i", "that_mode_mostly_changes": ["Si8–F11", "Si8–C10"], "free_energy_at_25_C_kJ_per_mol": {"ωB97M-V": 183.6, "PBE0-D3(BJ)": 194.1, "r²SCAN-D4": 184.3, "LC-ωPBE-D3(BJ)": 193.6, "ωB97M-V in C-PCM": 204.2}, "energy_without_thermal_terms_by_ωB97M-V_kJ_per_mol": 146.4, "centre": "Si8", "centre's_charge": 1.35, "centre's_neighbours": [{"atoms": "Si8–C10", "group": "CH₃(Si), which leaves", "length_ang": 2.702, "bond_order": 0.13, "charge": -0.85}, {"atoms": "Si8–C7", "group": "CH₂(Si)", "length_ang": 1.828, "bond_order": 0.94, "charge": -1.08, "angle_from_the_leaving_atom": 105}, {"atoms": "Si8–C9", "group": "CH₂(Si)", "length_ang": 1.838, "bond_order": 0.91, "charge": -1.1, "angle_from_the_leaving_atom": 87}, {"atoms": "Si8–F11", "group": "F", "length_ang": 2.636, "bond_order": 0.08, "charge": -0.66, "hydrogen_bonds_accepted": 4, "angle_from_the_leaving_atom": 70}, {"atoms": "Si8–H26", "group": "H", "length_ang": 1.467, "bond_order": 0.93, "charge": -0.09, "angle_from_the_leaving_atom": 105}]}, {"point": "the products' complex", "molecules": "Si₄C₆H₁₇F + 3 H₂O", "free_energy_at_25_C_kJ_per_mol": {"ωB97M-V": -66.5, "PBE0-D3(BJ)": -54.7, "r²SCAN-D4": -62.7, "LC-ωPBE-D3(BJ)": -57.2, "ωB97M-V in C-PCM": -59.8}, "energy_without_thermal_terms_by_ωB97M-V_kJ_per_mol": -105.2, "centre": "Si8", "centre's_charge": 1.45, "centre's_neighbours": [{"atoms": "Si8–C10", "group": "CH₃(Si), which leaves", "length_ang": 5.684, "bond_order": 0, "charge": -0.88}, {"atoms": "Si8–C7", "group": "CH₂(Si)", "length_ang": 1.853, "bond_order": 0.86, "charge": -1.11}, {"atoms": "Si8–C9", "group": "CH₂(Si)", "length_ang": 1.852, "bond_order": 0.85, "charge": -1.11}, {"atoms": "Si8–F11", "group": "F", "length_ang": 1.659, "bond_order": 0.59, "charge": -0.58, "hydrogen_bonds_accepted": 1}, {"atoms": "Si8–H26", "group": "H", "length_ang": 1.477, "bond_order": 0.89, "charge": -0.19}], "imaginary_modes_counted_as_real_per_cm": ["31i", "9i"]}], "barrier": {"at_25_C_kJ_per_mol": {"ωB97M-V": 183.6, "PBE0-D3(BJ)": 194.1, "r²SCAN-D4": 184.3, "LC-ωPBE-D3(BJ)": 193.6, "ωB97M-V in C-PCM": 204.2}, "range_over_the_methods_kJ_per_mol": 20.6, "that_range_as_percent_of_ωB97M-V's_barrier": 11, "by_ωB97M-V_it_runs": "from the separate reactants to saddle 2", "its_parts_by_ωB97M-V_kJ_per_mol": {"energy_in_a_vacuum": 234.0, "the_continuum": -87.5, "zero_point_energy": -2.3, "thermal_enthalpy": 8.7, "minus_T_times_entropy": 30.8}}, "rates": [{"celsius": 25, "barrier_by_ωB97M-V_kJ_per_mol": 183.6, "log10_of_the_rate_per_second_with_1_mol_per_L_of_etchant": {"ωB97M-V": -19.4, "PBE0-D3(BJ)": -21.2, "r²SCAN-D4": -19.5, "LC-ωPBE-D3(BJ)": -21.1, "ωB97M-V in C-PCM": -23.0}, "log10_of_the_dilute_rate_constant_from_the_separate_reactants_by_ωB97M-V_L_per_mol_s": -19.4}, {"celsius": 80, "barrier_by_ωB97M-V_kJ_per_mol": 192.4, "log10_of_the_rate_per_second_with_1_mol_per_L_of_etchant": {"ωB97M-V": -15.6, "PBE0-D3(BJ)": -16.9, "r²SCAN-D4": -15.5, "LC-ωPBE-D3(BJ)": -16.9, "ωB97M-V in C-PCM": -18.4}}], "another_path": {"mechanism": "dissociative: the bond breaks before the new group binds", "points": ["the reactants' complex", {"point": "saddle 3", "what": "Between the two ends of its descents, Si8–C10 breaks and H31 moves from F11 to C10.", "unstable_mode_per_cm": "326i", "that_mode_mostly_changes": ["Si8–C10"], "free_energy_at_25_C_kJ_per_mol": {"ωB97M-V": 173.6, "PBE0-D3(BJ)": 180.8, "r²SCAN-D4": 174.2, "LC-ωPBE-D3(BJ)": 178.4, "ωB97M-V in C-PCM": 196.6}, "energy_without_thermal_terms_by_ωB97M-V_kJ_per_mol": 139.3, "note": "By ωB97M-V, with the thermal terms, it lies under a neighbouring minimum, and so is no barrier from that side.", "centre": "Si8", "centre's_charge": 1.33, "centre's_neighbours": [{"atoms": "Si8–C10", "group": "CH₃(Si), which leaves", "length_ang": 2.396, "bond_order": 0.23, "charge": -0.93}, {"atoms": "Si8–C7", "group": "CH₂(Si)", "length_ang": 1.832, "bond_order": 0.93, "charge": -1.08, "angle_from_the_leaving_atom": 105}, {"atoms": "Si8–C9", "group": "CH₂(Si)", "length_ang": 1.836, "bond_order": 0.92, "charge": -1.09, "angle_from_the_leaving_atom": 96}, {"atoms": "Si8–H26", "group": "H", "length_ang": 1.469, "bond_order": 0.93, "charge": -0.09, "angle_from_the_leaving_atom": 99}], "other_changing_bonds": [{"atoms": "C10–H31", "length_ang": 1.133, "bond_order": 0.79}, {"atoms": "F11–H31", "length_ang": 1.963, "bond_order": 0}]}, {"point": "intermediate 2", "what": "an intermediate with the bond broken and nothing in its place", "molecules": "Si₄C₆H₁₇⁺ + F⁻ + 3 H₂O", "free_energy_at_25_C_kJ_per_mol": {"ωB97M-V": 181.0, "PBE0-D3(BJ)": 190.0, "r²SCAN-D4": 181.9, "LC-ωPBE-D3(BJ)": 188.5, "ωB97M-V in C-PCM": 204.1}, "energy_without_thermal_terms_by_ωB97M-V_kJ_per_mol": 143.7, "centre": "Si8", "centre's_charge": 1.35, "centre's_neighbours": [{"atoms": "Si8–C10", "group": "CH₃(Si), which leaves", "length_ang": 2.554, "bond_order": 0.17, "charge": -0.89}, {"atoms": "Si8–C7", "group": "CH₂(Si)", "length_ang": 1.827, "bond_order": 0.95, "charge": -1.08, "angle_from_the_leaving_atom": 104}, {"atoms": "Si8–C9", "group": "CH₂(Si)", "length_ang": 1.831, "bond_order": 0.93, "charge": -1.1, "angle_from_the_leaving_atom": 93}, {"atoms": "Si8–H26", "group": "H", "length_ang": 1.469, "bond_order": 0.93, "charge": -0.08, "angle_from_the_leaving_atom": 97}]}, {"point": "saddle 4", "what": "Between the two ends of its descents, Si8–F11 forms.", "unstable_mode_per_cm": "107i", "that_mode_mostly_changes": ["Si8–F11"], "free_energy_at_25_C_kJ_per_mol": {"ωB97M-V": 183.7, "PBE0-D3(BJ)": 194.1, "r²SCAN-D4": 184.4, "LC-ωPBE-D3(BJ)": 193.6, "ωB97M-V in C-PCM": 204.0}, "energy_without_thermal_terms_by_ωB97M-V_kJ_per_mol": 146.5, "centre": "Si8", "centre's_charge": 1.35, "centre's_neighbours": [{"atoms": "Si8–C10", "group": "CH₃(Si), which leaves", "length_ang": 2.698, "bond_order": 0.13, "charge": -0.86}, {"atoms": "Si8–C7", "group": "CH₂(Si)", "length_ang": 1.827, "bond_order": 0.94, "charge": -1.08, "angle_from_the_leaving_atom": 105}, {"atoms": "Si8–C9", "group": "CH₂(Si)", "length_ang": 1.837, "bond_order": 0.91, "charge": -1.1, "angle_from_the_leaving_atom": 88}, {"atoms": "Si8–F11", "group": "F", "length_ang": 2.648, "bond_order": 0.08, "charge": -0.66, "hydrogen_bonds_accepted": 4, "angle_from_the_leaving_atom": 70}, {"atoms": "Si8–H26", "group": "H", "length_ang": 1.467, "bond_order": 0.93, "charge": -0.09, "angle_from_the_leaving_atom": 104}]}, "the products' complex"], "barrier_at_25_C_kJ_per_mol": {"ωB97M-V": 183.7, "PBE0-D3(BJ)": 194.1, "r²SCAN-D4": 184.4, "LC-ωPBE-D3(BJ)": 193.6, "ωB97M-V in C-PCM": 204.1}}, "net_reaction": {"about": "That bond's reaction with the neutral reagent, between separate molecules in the continuum with no explicit water, each at 1 mol/L but for water, which is pure. Against eight measured equilibria, ωB97M-V's net reactions are 28 kJ/mol (109%) too favourable for the four in which HF replaces a borate's OH, and 6 (47%) off on average for the rest. Against the NBS tables (Wagman et al., J. Phys. Chem. Ref. Data 11, Suppl. 2, 1982), ωB97M-V in SMD hydrates a lone HF 14 kJ/mol (43%) too weakly, and a water 4 kJ/mol (16%) too strongly, which by itself makes the side with HF too high.", "smiles": "C1[SiH]2C[SiH]3C[SiH]1C[SiH](C2)C3 + F >> C[SiH]1C[SiH]2C[SiH](F)C[SiH](C1)C2", "free_energy_at_25_C_kJ_per_mol": {"ωB97M-V": -97.1, "PBE0-D3(BJ)": -89.2, "r²SCAN-D4": -102.6, "LC-ωPBE-D3(BJ)": -88.6, "CCSD(T)": -93.7, "ωB97M-V in C-PCM": -96.9}, "energy_without_thermal_terms_by_ωB97M-V_kJ_per_mol": -130.8}, "other_saddles_or_held_points": {"about": "These are the structures' own B3LYP-D4 energies, with no thermal terms, above the reactants' complex. None is on the paths above.", "list": [{"between": ["the reactants' complex", "an adduct"], "is_a_saddle": true, "energy_kJ_per_mol": 136.1, "changing_bonds_ang": ["Si–F 2.29"]}, {"between": ["intermediate 1", "a side reaction's product"], "is_a_saddle": true, "energy_kJ_per_mol": 152.9, "changing_bonds_ang": ["C–H 1.23", "O–H 1.53"]}, {"between": ["the reactants' complex", "the products' complex"], "is_a_saddle": true, "energy_kJ_per_mol": 157.4, "changing_bonds_ang": ["Si–C 2.62", "Si–F 2.72", "C–H 1.13"]}, {"between": ["intermediate 2", "intermediate 1"], "is_a_saddle": true, "energy_kJ_per_mol": 161.8, "changing_bonds_ang": ["Si–C 2.40"]}, {"between": ["the products' complex", "an adduct"], "is_a_saddle": true, "energy_kJ_per_mol": 166.7, "changing_bonds_ang": ["Si–C 2.43", "C–H 1.60", "O–H 1.04", "O–H 1.12", "O–H 1.49"]}]}, "starts_in_the_search": 7885, "series": ["SiR with three bridges to the cage Si₄(CH₂)₆, in which what changes is the group R on the centre", "SiH–CH₂ at a corner of the cage Si₄(CH₂)₆, whose other corners bear H with each etchant"], "run_times": ["search by a learned potential (OrbMol-v2) plus a model of solvation (37 atoms): 1,112 s on 32 vCPUs (AMD EPYC).", "convergence of saddles, with the descents to their ends, by B3LYP-D4 in C-PCM water, in PySCF, 12 runs (37 atoms): 228 to 1,795 s each on 16 vCPUs (AMD EPYC, Intel Xeon).", "relaxation of the lowest candidates by B3LYP-D4 in C-PCM water, in PySCF, 4 runs (37 atoms): 107 to 854 s each on 16 vCPUs (AMD EPYC).", "vibrations by B3LYP-D4 in C-PCM water, in PySCF, 8 runs (37 atoms): 981 to 1,733 s each on 32 vCPUs (AMD EPYC, Intel Xeon).", "def2-TZVPD single points in PySCF, in four functionals in SMD water, and in ωB97M-V also in C-PCM and a vacuum, 10 runs (37 atoms): 862 to 1,657 s each on 8 vCPUs (AMD EPYC, Intel Xeon).", "search by a learned potential (OrbMol-v2) plus a model of solvation, 3 runs (11 to 28 atoms): 36 to 395 s each on 16 vCPUs (AMD EPYC).", "relaxation of the lowest candidates by B3LYP-D4 in C-PCM water, in PySCF, 2 runs (26 to 28 atoms): 63 to 351 s each on 8 vCPUs (AMD EPYC).", "vibrations by B3LYP-D4 in C-PCM water, in PySCF, 2 runs (26 to 28 atoms): 1,154 to 1,182 s each on 16 vCPUs (AMD EPYC, Intel Xeon).", "relaxation of the lowest candidates by B3LYP-D4 in C-PCM water, in PySCF, 2 runs (2 to 11 atoms): 12 to 117 s each on 4 vCPUs (AMD EPYC).", "vibrations by B3LYP-D4 in C-PCM water, in PySCF, 2 runs (2 to 11 atoms): 7 to 113 s each on 4 vCPUs (AMD EPYC).", "search by a learned potential (OrbMol-v2) plus a model of solvation (2 atoms): 11 s on 4 vCPUs (AMD EPYC).", "def2-TZVPD single points in PySCF, in four functionals in SMD water, and in ωB97M-V also in C-PCM and a vacuum, 4 runs (2 to 28 atoms): 11 to 821 s each on 4 vCPUs (AMD EPYC)."]}